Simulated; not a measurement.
{"formula": "CaY2S4", "space_group": "Pnma", "property": "point defect", "of": {"defect": "Zr on Y's site", "site": ["Y", "4c", 0.3541, 0.25, 0.2967]}, "method": {"name": "HSE06 supercell at one k-point, with the atoms held where r²SCAN left them after a search in PBEsol, and corrected for its size", "program": "VASP 6.6.1, with our DFT code for the band gap and the permittivities, and pydefect 0.10.1 for the correction"}, "notes": ["Charges from +1 to −1 were calculated, in a supercell of 84 atoms whose images lie 11.7 Å apart. There, at one mean-value k-point, away from Γ, VASP relaxed eleven defect structures with PBEsol, and then, with r²SCAN, the best at each charge that the defect held. A relaxation stops, often at its first step in the second functional, once it is predicted to gain under 4 meV more in the first or 8 meV in the second, and that gain is counted. One that runs out of steps may have up to 50 meV left. The size correction (after Kumagai and Oba) uses a static permittivity of 14.3 to 15.5 by axis. Of two sites it is on the one that is lowest at a charge of +1, by 0.06 eV in PBEsol. Its other charges were started only there, and on another site its levels may differ.", "Only the nearest neighbours are listed, so longer bonds may be left out.", "The remaining notes are on the crystal's structure and ground state.", "The gap in r²SCAN is typically 20 to 30% too narrow, by our tests."], "caution": "Some of these results are doubtful; see the notes after them.", "values": {"host_band_gap_eV": 2.47, "stable_charges": [1, 0], "further_charges_may_be_stable": true, "transition_levels": [{"charges": "+1/0", "above_valence_band_eV": null, "below_conduction_band_eV": null}]}, "structure": {"cell": {"a": 12.997, "b": 3.898, "c": 13.133}, "sites": [["Ca", "4c", 0.1298, 0.25, 0.0819], ["Y", "4c", 0.3541, 0.25, 0.2967], ["Y", "4c", 0.3917, 0.25, 0.9168], ["S", "4c", 0.0288, 0.25, 0.8824], ["S", "4c", 0.2442, 0.25, 0.4744], ["S", "4c", 0.2821, 0.25, 0.737], ["S", "4c", 0.4672, 0.25, 0.1173]], "relaxed_in": "r²SCAN", "starting_structure": "a calculated one from the Materials Project"}, "ground_state": {"method": "r²SCAN", "program": "our DFT code", "energy_above_hull_meV_per_atom": 0, "magnetic_order": "none"}, "notes_on_the_results": {"notes": ["VASP then ran HSE06 on three of the defect's structures and on the perfect cell, with the atoms held. Those are the states that were stable in r²SCAN or might become so, with any other spin that lay lowest in PBEsol but that neither of the two could hold, and the hybrid hasn't tested any other charge. The valence-band top is the perfect cell's highest level, moved by r²SCAN's step from its k-point to the true top, and the gap of 2.5 eV is HSE06's by our DFT code.", "As the Fermi level rises through the gap, the defect's charge goes from +1 to 0. (+1/0) isn't settled: at a charge of 0, the study in r²SCAN, with self-interaction taken out, traps its electron, and the hybrid binds it less than that study does, and by under 0.6 eV if at all, on a structure from that study. It isn't known whether the defect can turn negative.", "Counting from the valence-band top, the study from r²SCAN's energies, in the same gap, has (+1/0) at 2.10 eV. That study's energy at a charge of 0 isn't plain r²SCAN's, whose self-interaction tends to spread a carrier. The trapped electron's energy is taken from its orbital, as calculated in the same structure without that carrier.", "At a charge of +1, it has 6 S at 2.56 to 2.68 Å, where Y had 6 S at 2.72 to 2.78 Å.", "With self-interaction taken out, the study in r²SCAN traps an electron 0.37 eV from the conduction-band bottom, at a charge of 0. Methods can differ by half an eV or more on such a carrier, even on one structure.", "Where Zr has a partly filled d or f shell, its levels are less sure, since its structures and spins come from semilocal functionals, and a hybrid too can misplace such a shell. At a charge of −1 the extra electrons spread widely from each of the search's usual starting structures that settled in PBEsol, whose conduction band lies too low. So four distorted starting structures were relaxed again at a k-point where that band lies 0.66 eV higher. None gave a settled structure with those electrons localised in the gap. A DX centre isn't ruled out.", "These further numbers aren't settled. A state at a charge of 0 isn't counted, since a carrier is bound less than in r²SCAN with its self-interaction taken out. If it is counted, then by HSE06's own states, at +1 and 0, (+1/0) lies 0.15 eV below the conduction-band bottom.", "No starting structure put a second electron into the first one's distortion, so a state with two may lie lower than any here, which would deepen its level or add one.", "HSE06 often makes so wide a gap too narrow, by a few tenths of an eV or, in the widest, by over 2 eV, so levels may lie further from one edge or both than is given, and one just inside the true gap may be missed.", "The remaining notes are on the crystal's structure and ground state.", "Learned potentials relaxed some other structures of this formula and put them higher, and DFT didn't calculate them, so one may still be lower."], "on_the_method": {"known_error": "Twenty donors' levels were 0.13 eV from measured ones on average, but the eight deeper than 0.1 eV were 0.3 off and the worst 1.2."}}, "run_times": {"this_property": ["Our DFT code, r²SCAN single point (28 atoms, 20 k-points): 20 s on 4 vCPUs (AMD EPYC).", "Our DFT code, HSE06 single point (28 atoms, 24 k-points): 3.9 min on 32 vCPUs (AMD EPYC).", "Our DFT code, r²SCAN single point with band energies (28 atoms, 32 k-points, bands at 4 k-points): 10 s on 16 vCPUs (AMD EPYC).", "Our DFT code, r²SCAN DFPT Γ-point phonons, permittivity and Born charges with their ground state (28 atoms, 24 k-points, further k-points of its own for the field's response): 3.6 min on 16 vCPUs (AMD EPYC).", "pydefect, finite-size charge corrections, 18 runs: 2 to 5 s each on 4 vCPUs, summing to 55 s.", "Its runs, timed or not, include those on the perfect crystal, and the semilocal search for the defect's structures."]}}